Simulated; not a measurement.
{"formula": "Sc2SbN", "space_group": "P4/nmm", "property": "electric field gradients and quadrupole couplings", "method": {"name": "r²SCAN", "program": "dft", "known_error": "In our tests on 74 crystals, 83 quadrupole couplings of various elements lay typically 10% from the measured ones, and within 25% four times in five, though small ones can be far off."}, "notes": ["The gradients are for atoms at rest. Vzz is the tensor's principal value of largest size. A coupling is the size of eQVzz/h, for the isotope's tabulated quadrupole moment Q (Stone, IAEA, INDC(NDS)-0833, 2021). A site's number counts its element's sites in the structure's order.", "Spin–orbit coupling is left out, which can move the gradients at and beside Sb. In our tests it moved some heavy elements' by next to nothing, and Bi's in Bi₂Se₃ by over half."], "caution": "Some of these results are doubtful; see the notes after them.", "structure": {"origin_choice": 2, "cell": {"a": 4.206, "c": 8.46}, "sites": [["Sc", "2a", 0.75, 0.25, 0], ["Sc", "2c", 0.25, 0.25, 0.3156], ["Sb", "2c", 0.25, 0.25, 0.6787], ["N", "2c", 0.25, 0.25, 0.0718]], "relaxed_in": "r²SCAN", "starting_structure": "a calculated one from the Alexandria database"}, "values": {"sites": {"Sc1": {"Vzz_1e21_V_per_m2": 8.61, "asymmetry": 0.0, "isotope": "45Sc", "quadrupole_coupling_size_MHz": 45.8, "highest_NQR_line_MHz": 9.82}, "Sc2": {"Vzz_1e21_V_per_m2": -5.19, "asymmetry": 0.0, "isotope": "45Sc", "quadrupole_coupling_size_MHz": 27.6, "highest_NQR_line_MHz": 5.92}, "Sb": {"Vzz_1e21_V_per_m2": 1.9, "asymmetry": 0.0, "Vzz_axis": "along c (along its bonds to N and Sc)", "isotope": "121Sb", "quadrupole_coupling_size_MHz": 24.9, "highest_NQR_line_MHz": 7.47}, "N": {"Vzz_1e21_V_per_m2": -1.0, "asymmetry": 0.0, "isotope": "14N", "quadrupole_coupling_size_MHz": 0.495, "highest_NQR_line_MHz": 0.371}}}, "ground_state": {"method": "r²SCAN", "program": "dft", "energy_above_hull_meV_per_atom": 86, "magnetic_order": "none"}, "notes_on_the_results": {"notes": ["At Sb, a coarser mesh of k-points changes the gradient by 9%.", "By Löwdin's projections, Sb's p orbital along the axis of Vzz holds 1.35 electrons, and the two across it 1.36 each on average. These counts move charge from anions to cations, so they compare only between sites with like neighbours, and to about 0.03 electron. In our tests an imbalance of under 0.2 electron followed the gradient poorly.", "At Sc1, Sc2 and N, a coarser mesh of k-points may change the gradient by up to a quarter, or by 0.04 × 10²¹ V/m² where it is small.", "The remaining notes are on the crystal's structure and ground state.", "The ground state's bands, in r²SCAN, touch or overlap only slightly, and that functional can close a real gap."]}, "run_times": {"this_property": ["r²SCAN single point with electric field gradients (8 atoms, 2,700 k-points): 8 s on 16 vCPUs (AMD EPYC).", "r²SCAN single point with electric field gradients (8 atoms, 1,210 k-points): 22 s on 4 vCPUs (AMD EPYC).", "r²SCAN single point (8 atoms, 576 k-points): 10 s on 4 vCPUs (AMD EPYC).", "Together these used 4.3 vCPU-minutes."]}}